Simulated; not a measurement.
{"formula": "MnPd7Sb2As2", "space_group": "I4/mmm", "property": "plasma frequency and Fermi velocity", "method": {"name": "r²SCAN", "program": "The DFT code and BoltzTraP2 26.3.1", "known_error": "In our tests on 28 metals, its plasma frequencies missed the measured ones by 13% in the median and were mostly too high, most of all in the magnets Fe and FeSn, at 1.7 and 2.6 times the measured."}, "notes": ["BoltzTraP2 interpolated the bands from 4468 irreducible k-points. The sums over the Fermi surface are at 300 K, without spin–orbit coupling. The plasma frequency is Drude's, unscreened. All electrons are taken to have one mean free path λ, which isn't calculated. Correlations that make electrons heavier are left out.", "These are the figures of the magnetic order that is given, and can change much with that order.", "The remaining notes are on the crystal's structure and ground state.", "r²SCAN can give a metal moments that are too large, or that the real one lacks, and can choose the wrong order."], "values": {"plasma_frequency_eV": 4.34, "rms_fermi_velocity_1e5_m_per_s": 6.18, "resistivity_times_mean_free_path_1e-16_ohm_m2": 17.5, "lowest_plasma_frequency_eV": 3.03, "highest_plasma_frequency_eV": 4.86, "resistivity_times_mean_free_path_along_best_axis_1e-16_ohm_m2": 14.2, "resistivity_times_mean_free_path_along_worst_axis_1e-16_ohm_m2": 33.3, "spin_polarisation_of_current_percent": -8}, "structure": {"cell": {"a": 3.882, "c": 30.097}, "sites": [["Mn", "2a", 0, 0, 0], ["Pd", "2b", 0, 0, 0.5], ["Pd", "4e", 0, 0, 0.3022], ["Pd", "8g", 0, 0.5, 0.0666], ["Sb", "4e", 0, 0, 0.2131], ["As", "4e", 0, 0, 0.3842]], "relaxed_in": "r²SCAN", "starting_structure": "a calculated one from the Alexandria database"}, "ground_state": {"method": "r²SCAN", "program": "dft", "energy_above_hull_meV_per_atom": 79, "magnetic_order": "ferromagnetic"}, "notes_on_the_results": {"notes": ["The plasma frequency is 4.86 eV in the ab plane and 3.03 along c, with a root mean square of 4.34.", "The resistivity times λ is 14.2 × 10⁻¹⁶ Ω m² in the ab plane and 33.3 along c, with a harmonic mean of 17.5.", "The mean plasma frequency is 2.95 eV for the majority spin and 3.18 eV for the minority spin, which add in squares. In these sums the two spins have 0.20 and 0.15 states per eV and atom, with root-mean-square velocities of 5.59 and 6.89 × 10⁵ m/s. With one relaxation time, the current's spin polarisation is 8%, in favour of the minority spin."]}, "run_times": {"this_property": ["r²SCAN single point with band energies, 26 runs (12 atoms, 400 k-points, spin-polarised): from 21 s (bands at 286 k-points) to 89 s (bands at 399 k-points) on 16 vCPUs, summing to 22 min.", "BoltzTraP2, band interpolation and Boltzmann transport, 5 runs (12 atoms, 23 bands): from 9 s (45 irreducible k-points) to 30 s (1,596 irreducible k-points) on 4 vCPUs (AMD EPYC), summing to 78 s.", "BoltzTraP2, band interpolation and Boltzmann transport (12 atoms, 23 bands, 4,468 irreducible k-points): 99 s on 32 vCPUs (AMD EPYC).", "Together these used 6.9 vCPU-hours."]}}